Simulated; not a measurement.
{"formula": "MoCo3Al2", "space_group": "P4/mmm", "property": "magnetic ground state among collinear orders", "method": {"name": "r²SCAN", "program": "dft", "known_error": "On metals of V to Ni other than oxides and halides in our tests, it told rightly whether a magnet has a net moment or is an antiferromagnet in 82 of 96, made strong magnets' net moments 14% too large on average, and gave moments to 13 of 22 that have no magnetic order. Its competing phases and elements may have used any of our builds. Put on one zero, their energies agreed within 0.13 meV per atom in nine of ten, but about one magnetic run in fifty ended in another state."}, "notes": ["The moments are spins alone, and a site's is that within a sphere whose radius is about 0.4 of its atom's shortest bond.", "A label such as Co1 counts that element's sites, in the structure's order.", "r²SCAN puts the magnetic metals Cr, Fe and Co too low in energy beside many of their compounds, so one that has been made can seem unstable, most of all where that element is among its competing phases.", "Plain r²SCAN's moments in the antiferromagnetic metals that we tested were about right where the measured ones are large, but 1 to 2 μB too high where those are about 2 μB or less. Plain r²SCAN also gives moments, small or large, to many metals that have no magnetic order."], "caution": "Some of these results are doubtful; see the notes after them.", "values": {"magnetic_order": "antiferromagnetic", "kind_of_order_is_decided_in_this_method": true, "net_moment_μB_per_formula_unit": 0.0, "site_moments_μB": {"Co1": [0.55, -0.55], "Co2": [1.27, -1.27]}, "list_of_orders": [{"order": "the ground state's order (spins opposed in all of the Co1–Co1 pairs at 2.78 Å and all of the Co2–Co2 pairs at 3.43 Å)", "energy_meV_per_magnetic_atom": -84}, {"order": "spins opposed in all of the Co1–Co1 pairs at 2.78 Å and none of the Co2–Co2 pairs at 3.43 Å", "energy_meV_per_magnetic_atom": -67}, {"order": "spins opposed in half of the Co1–Co1 pairs at 2.78 Å and all of the Co2–Co2 pairs at 3.43 Å", "energy_meV_per_magnetic_atom": -58}, {"order": "parallel spins (1.0 μB on only 2/3 of the Co)", "energy_meV_per_magnetic_atom": 0}]}, "structure": {"cell": {"a": 2.78, "c": 9.361}, "sites": [["Mo", "1a", 0, 0, 0], ["Co", "1d", 0.5, 0.5, 0.5], ["Co", "2h", 0.5, 0.5, 0.1833], ["Al", "2g", 0, 0, 0.3452]], "relaxed_in": "r²SCAN", "starting_structure": "a calculated one from the Alexandria database"}, "ground_state": {"method": "r²SCAN", "program": "dft", "energy_above_hull_meV_per_atom": 43}, "notes_on_the_results": {"notes": ["By their coarse meshes of k-points, the list's energies can be several meV off.", "Spins are opposed in all of the Co1–Co1 pairs at 2.78 Å and in all of the Co2–Co2 pairs at 2.78 Å.", "This is the lowest state found from 21 collinear starts. The list's distances and energies, per Co, are from rougher runs with fewer k-points, on one structure close to the final one. With the two compared states relaxed and with the full k-points, this state lies 66 meV per Co below the state without moments. The list leaves out further states, from +2.0 up."]}}